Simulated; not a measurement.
{"formula": "La4Cu2Ag5", "space_group": "P2/m", "property": "electric field gradients and quadrupole couplings", "method": {"name": "r²SCAN", "program": "dft", "known_error": "In our tests on 74 crystals, 83 quadrupole couplings of various elements lay typically 10% from the measured ones, and within 25% four times in five, though small ones can be far off."}, "notes": ["The gradients are for atoms at rest. Vzz is the tensor's principal value of largest size. A coupling is the size of eQVzz/h, for the isotope's tabulated quadrupole moment Q (Stone, IAEA, INDC(NDS)-0833, 2021). A site's number counts its element's sites in the structure's order."], "caution": "Some of these results are doubtful; see the notes after them.", "structure": {"cell": {"a": 7.56, "b": 4.088, "c": 8.775, "beta": 90.01}, "sites": [["La", "2m", 0.2503, 0, 0.6146], ["La", "2m", 0.2853, 0, 0.1449], ["Cu", "2n", 0.4331, 0.5, 0.3754], ["Ag", "1b", 0, 0.5, 0], ["Ag", "2n", 0.0801, 0.5, 0.3537], ["Ag", "2n", 0.3672, 0.5, 0.8764]], "relaxed_in": "r²SCAN", "starting_structure": "a calculated one from the Alexandria database"}, "values": {"sites": {"La1": {"Vzz_1e21_V_per_m2": -2.37, "asymmetry": 0.16, "isotope": "139La", "quadrupole_coupling_size_MHz": 11.8, "highest_NQR_line_MHz": 2.52}, "La2": {"Vzz_1e21_V_per_m2": -2.56, "asymmetry": 0.89, "isotope": "139La", "quadrupole_coupling_size_MHz": 12.8, "highest_NQR_line_MHz": 2.5}, "Cu": {"Vzz_1e21_V_per_m2": 4.95, "asymmetry": 0.4, "Vzz_axis": "along b", "isotope": "63Cu", "quadrupole_coupling_size_MHz": 26.3, "highest_NQR_line_MHz": 13.5}, "Ag1": {"Vzz_1e21_V_per_m2": -11.5, "asymmetry": 0.85}, "Ag2": {"Vzz_1e21_V_per_m2": 9.26, "asymmetry": 0.31}, "Ag3": {"Vzz_1e21_V_per_m2": -9.18, "asymmetry": 0.86}}}, "ground_state": {"method": "r²SCAN", "program": "dft", "energy_above_hull_meV_per_atom": 56, "magnetic_order": "none"}, "notes_on_the_results": {"notes": ["By Löwdin's projections, Cu's d orbitals hold 9.72 electrons, and dxy + dx²−y² − (dxz + dyz)/2 − dz² is +0.01, with z along the axis of Vzz. These counts move charge from anions to cations, so they compare only between sites with like neighbours, and to about 0.03 electron. A positive imbalance makes Vzz more positive, but uneven p orbitals, which aren't counted, often outweigh it.", "At La1, La2, Ag1, Ag2 and Ag3, a coarser mesh of k-points may change the gradient by up to a quarter, or by 0.04 × 10²¹ V/m² where it is small.", "Where the asymmetry is near 1, Vzz's sign and axis say little."]}, "run_times": {"this_property": ["r²SCAN single point with electric field gradients, 2 runs (11 atoms): 25 s (336 k-points) and 28 s (660 k-points) on 16 vCPUs (AMD EPYC).", "r²SCAN single point (11 atoms, 336 k-points): 24 s on 16 vCPUs (AMD EPYC).", "Together these used 21 vCPU-minutes."]}}